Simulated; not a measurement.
{"property": "XPS core-level shifts at a defect", "host": "α-quartz SiO₂", "formula": "SiO2", "space_group": "P3_221", "defect": "Ir on a site of Si", "symbol": "Ir_Si(+1)", "charge": 1, "series": ["Core-level shifts of the host's atoms around a guest on a site of Si in α-quartz SiO₂"], "method": "Every value is calculated by DFT, and not measured, in the plane-wave PAW program VASP 6.6.1. The cell has 144 sites, on a lattice from r²SCAN in our DFT code, with one mean-value k-point, a cutoff of 410 eV and the PAW files Ir, O and Si_GW. The start is the lowest state of this charge in an earlier search of many sites, shapes and spins, in r²SCAN and HSE06. Its relaxation is in the meta-GGA r²SCAN, as a closed shell. That state's bonds, charges and core levels are used to choose at most three atoms, within 5.5 Å of the defect. On that structure, r²SCAN, the screened hybrid HSE06 and the GGA PBEsol give each one's binding energy as the difference of two total energies (ΔSCF), without and with a whole core hole. Its electron leaves the cell, the valence electrons relax, and the atoms and the other core electrons are held. The hole has no spin, and there is no spin–orbit coupling. Such an energy holds a constant of the PAW file, so only its shift is given, from a reference in the same supercell. Our own code aligns each cell with the perfect one by its far atoms' core levels, and takes out the potential of a charged defect's images, as Kumagai and Oba's point charges (Phys. Rev. B 89, 195205) in the crystal's calculated static permittivity. Bader charges are from critic2, with the smooth valence density summed in the whole density's basins, so they can differ from all-electron ones. The warm-ups start from neutral atoms' density, which in a charged cell draws a harmless warning from VASP's mixer (BRMIX).", "definitions": "A positive shift is to a higher binding energy. It's that between two peaks of one sample, with one Fermi level, in the limit of few defects. A defect that moves the Fermi level also moves all the peaks together, which isn't counted. A charged defect's own potential is counted, with no screening by free carriers or by a nearby defect of the other sign. The initial-state part is from the Kohn–Sham core level in the ground state, and the screening part is the rest, which is negative where the electrons screen the hole better than at the reference. The final state is the one that an SCF with a closed shell reached, and there are no satellites, widths or intensities. Few atoms lie beside a dilute defect, so a shift doesn't show that its peak could be seen. A small v is a vacancy.", "lab_check": "This method missed its lab check, whose mark was a mean miss of 25%. On 36 shifts of a host's atom with one or two known bonds changed, r²SCAN's mean miss was 0.63 eV, or 56% of the measured shifts' mean size (59% in HSE06 and 52% in PBEsol). Of the 34 that were measured at 0.3 eV or more, it gave 33 the right sign and 1 almost no shift, but it gave the smaller shift of Si–H in silicon the wrong sign. All are lines of O, C, Si, Ge or As, so no metal's line was checked, and none was measured at a lone defect in a bulk crystal. They are of the same bond at a surface, at an interface or in a film, where its strain, screening and charge differ. Our shift was too large in 13 of the 14 where our defect was charged (mostly O–H), and too small in 15 of the 22 where it was neutral. On 6 shifts between two forms of a guest, mostly in heavily doped or implanted samples, r²SCAN's mean miss was 2.55 eV (89%), with every sign right. Most of that miss is from two shifts in SiO₂ between forms of opposite charge, which it made about 2.5 times too large.", "known_error": "In our tests in r²SCAN, a cell about twice as large moved 35 shifts at 16 charged defects by a mean 0.02 eV (1.5% of their mean size) and at most 0.08, and 12 shifts at 6 neutral ones by a mean 0.04 eV (6%) and at most 0.15, at a deep defect in silicon. A cutoff of 600 eV with harder PAW files for the light elements moved 20 shifts by a mean 0.01 eV (0.7%). Like atoms' core levels in the perfect cells differ by up to 0.04 eV, and mostly by under 0.01, so a shift of under 0.1 eV means little. Searching 47 defects again, with three times the random moves, found a state that was over 0.1 eV lower at 5 of their 154 stable charges (3%), all in oxides.", "notes": ["Ir's own line isn't given, as this defect is the reference for Ir's other forms in this crystal.", "In our tests on a few gas molecules, the frozen core of this PAW file for Si made Si 2p shifts about 10% larger than all-electron ΔSCF's in PySCF with bonds to F or Cl, and about 20% with bonds to O."], "lines": [{"line": "O 1s", "atom": "O2", "which": "the O whose bonds the defect changes most, or one of several such, which is on or near a site of its own, 1.8 Å from the nearest part of the defect", "neighbours_in_r²SCAN": "1 Si at 1.69 Å and 1 Ir at 1.81 Å", "Bader_charge_in_r²SCAN_e": -1.06, "against": "the line of O in the perfect crystal", "shift_eV": {"r²SCAN": 1.41, "HSE06": 1.6, "PBEsol": 1.38}, "agreement_between_methods": "The three methods agree on the sign. They span 0.22 eV, or 15% of their mean size.", "parts_in_r²SCAN_eV": {"initial_state": 3.16, "screening": -1.75}, "alignment_and_images_included_in_r²SCAN_eV": 0.73, "reference_sites_in_r²SCAN": [{"neighbours": "2 Si at 1.61 to 1.62 Å", "Bader_charge_e": -1.62}]}, {"line": "Si 2p", "atom": "Si9", "which": "of the Si at and around the defect, the one with the largest initial-state shift, which is on or near a site of its own, 3.2 Å from the nearest part of the defect", "neighbours_in_r²SCAN": "4 O at 1.59 to 1.69 Å", "Bader_charge_in_r²SCAN_e": 3.22, "against": "the line of Si in the perfect crystal", "shift_eV": {"r²SCAN": 1.01, "HSE06": 1.06, "PBEsol": 0.98}, "agreement_between_methods": "The three methods agree on the sign. They span 0.08 eV, or 8% of their mean size.", "parts_in_r²SCAN_eV": {"initial_state": 1.25, "screening": -0.24}, "alignment_and_images_included_in_r²SCAN_eV": 0.7, "reference_sites_in_r²SCAN": [{"neighbours": "4 O at 1.61 to 1.62 Å", "Bader_charge_e": 3.23}]}], "structure_in_r²SCAN": {"shape": "One Ir lies on a 4-fold site of Si, with 4 O at 1.81 to 1.90 Å.", "largest_force_eV_per_Å": 0.03, "triplet_above_the_closed_shell_at_this_structure_and_k_point_eV": 1.01, "nearest_and_most_shifted_atoms": {"columns": "atom, x, y and z (Å from the defect's middle), Bader charge (e), and initial-state shift (eV; O 1s and Si 2p) from its own site in the perfect crystal, or for one of the defect's own atoms from its reference", "rows": ["Ir1 0.000 0.000 0.000 +1.83 –", "O2 0.018 -1.332 -1.224 -1.06 +3.16", "O3 -0.763 -0.452 1.619 -1.09 +2.66", "O4 -0.026 1.690 -0.765 -1.06 +2.53", "O5 1.591 0.613 0.841 -1.11 +1.84", "Si6 -1.298 2.127 -1.787 +3.21 +1.08", "Si7 -2.372 -0.211 2.038 +3.21 +1.11", "O8 -2.106 0.795 -2.197 -1.61 +1.21", "Si9 1.222 -2.384 -1.769 +3.22 +1.25", "Si10 2.580 -0.157 1.936 +3.22 +0.81", "O11 -3.200 0.222 0.724 -1.61 +1.16", "O12 1.951 -1.541 2.458 -1.61 +0.81", "O13 2.104 -2.834 -0.509 -1.61 +1.09", "O14 -0.376 2.606 2.491 -1.61 +0.70", "O15 2.687 0.871 -2.320 -1.62 +0.72", "O16 2.089 -1.614 -2.863 -1.61 +1.07"]}, "primitive_cell_Å": ["4.9192 0.0000 0.0000", "-2.4596 4.2602 0.0000", "0.0000 0.0000 5.4160"], "supercell_matrix": [[-2, 1, 0], [-2, -3, 0], [2, 1, 2]], "nearest_image_Å": 13}, "run_times": ["r²SCAN relaxation in VASP, with core levels and a triplet's single point (144 atoms): 2,048 s on 16 vCPUs (AMD EPYC).", "r²SCAN relaxation of the perfect cell in VASP, with core levels and Bader charges (144 atoms): 271 s on 16 vCPUs (Intel Xeon).", "r²SCAN single point in VASP, and its Bader charges in critic2, 2 runs (144 atoms): 191 to 289 s each on 16 vCPUs (AMD EPYC).", "r²SCAN single points without a core hole and with each, in VASP, from a semilocal warm-up, 3 runs (144 atoms): 248 to 580 s each on 16 vCPUs (AMD EPYC, Intel Xeon).", "HSE06 single point without a core hole, in VASP, from a semilocal warm-up, 2 runs (144 atoms): 608 to 1,273 s each on 16 vCPUs (AMD EPYC).", "HSE06 single point with a core hole, in VASP, from a semilocal warm-up, 4 runs (144 atoms): 748 to 1,044 s each on 16 vCPUs (AMD EPYC).", "PBEsol single points without a core hole and with each, in VASP, from a semilocal warm-up, 3 runs (144 atoms): 152 to 359 s each on 16 vCPUs (AMD EPYC).", "PBEsol single point without a core hole, in VASP, from a semilocal warm-up (144 atoms): 74 s on 16 vCPUs (Intel Xeon)."]}